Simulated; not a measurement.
{"material": "amorphous SiO₂/largely crystalline HfO₂ with an oxide layer of 50% Na and 50% Zr", "family": "dipole layers between amorphous silica and largely crystalline hafnia", "design": {"dopant": "Zr", "codopant": "Na", "share": 50}, "added_cations_1e14_per_cm2": {"Na": 3.63, "Zr": 3.63}, "method": "Learned potentials made this structure. NEP89 quenched the two films, and PET-MAD relaxed them, and then, with every mass set to 25 u, melted the middle of the stack at 5000 K, held it at 3200 K for 4.5 ps, cooled it to 1400 K in 9 ps and then to 100 K, and relaxed it. r²SCAN at 500 eV (PAW, Γ point, dipole correction) then relaxed it for up to 12 steps, towards 0.12 eV/Å. Atoms tagged 0 stayed where the potentials put them, and those tagged 2 moved as one body. The undoped stacks' and crystalline oxides' values were calculated beforehand in the DFT code, with the same PAW files. A threshold shift is the vacuum step of a blank, which is the same stack with a layer of HfO₂, less this stack's.", "check_against_measurements": "This method missed its check: for six elements, differences between mean shifts were 0.32 V off, where 0.25 was allowed and predicting no change gives 0.44. That supports a large change's direction, and not its size. The other quantities are unchecked. No measured shift was compared for Na. No measured shift was compared for Zr.", "limits": "There is no silicon channel, gate metal or fixed charge, and the layer was put at the interface by hand. The potentials have no explicit long-range electrostatics. PET-MAD's energies favour large dipoles more than r²SCAN's do, so it probably exaggerates differences between layers. The slab's free faces can set its gap. The melt's height is fixed by an assumed volume for each oxide, which the added thickness mostly repeats.", "note": "This is one small glass. Its step scatters from glass to glass by 0.6 to 1.2 V, depending on the layer, so only the mean of many is a prediction. A state's shares are as the DFT code divides it among the atoms, and another division would give other shares.", "zero_of_the_shifts": "The blank only adds HfO₂ to HfO₂, which should shift nothing, yet its vacuum step lies 0.26 ± 0.05 V from that of the stack with no layer, for an unknown cause. So the zero of these shifts is unsure by about that much, and those from the blank were mostly more negative than the measured ones.", "threshold_shift_of_all_cells_V": {"mean": -0.966, "standard_error": 0.083, "cells": 127, "mean_from_the_stack_with_no_layer": -0.701}, "r2SCAN": {"vacuum_step_hafnia_less_silica_eV": -0.346, "slab_gap_eV": 4.449, "highest_filled_state_shares": {"O": 0.95, "Si": 0.0, "Hf": 0.05, "Zr": 0.0, "Na": 0.0}, "lowest_empty_state_shares": {"O": 0.65, "Si": 0.19, "Hf": 0.02, "Zr": 0.04, "Na": 0.11}, "threshold_shift_V": -1.05, "largest_force_left_eV_per_angstrom": 0.082, "dopants": {"Na": {"effective_coordination_number": 3.17, "oxygen_bond_angstrom": 2.355, "share_of_its_oxygens_on_Si": 0.7, "share_of_its_oxygens_on_Hf": 0.5}, "Zr": {"effective_coordination_number": 5.25, "oxygen_bond_angstrom": 2.069, "share_of_its_oxygens_on_Si": 0.5, "share_of_its_oxygens_on_Hf": 0.44}}, "Si_O_Si_bridges": 42, "oxygens_on_one_Si": 12, "O_O_bonds": 0}, "structure_from_the_learned_potentials": {"cell_angstrom": [10.5, 10.5, 29.0], "elements": "O O Si O Si O O O O O Si Si O O O O O O O Si O O Si O O O O O Si O O O O Si O Si O Si O O Si O O O Si O O O Si O Si Si Si Si Si O O O O O O O O O Si Si Si Si O Si O Si O O O Hf O O O O O O O Hf Hf O O O O O Hf Hf O O O O O O Hf Hf O O Hf O Hf O O Hf Hf O Hf Hf O O Hf O Hf O O Hf O O O O O O Hf O Hf O O Hf O O O Hf O Hf Hf O O Hf Hf O O O Zr Zr Na O O Na O O Na Na Zr O Zr O O O", "tags": "111011001000011111000100110010101011101010011011010000000011000001111111212212121112222111212211112111111221122112221222212122221122111211222112111111111111111111", "positions_angstrom": [[2.122, 3.286, 12.006], [10.266, 4.64, 9.688], [1.41, 0.676, 9.498], [2.556, 7.418, 8.835], [2.592, 1.713, 12.146], [7.867, 3.527, 15.407], [2.048, 0.667, 8.008], [3.734, 3.728, 6.074], [1.286, 9.613, 9.969], [0.396, 8.59, 7.79], [4.088, 7.032, 8.485], [5.14, 9.681, 6.956], [4.251, 5.845, 7.397], [3.948, 1.68, 13.088], [2.705, 6.61, 14.324], [7.479, 3.903, 12.465], [0.162, 7.306, 10.061], [1.059, 5.608, 11.815], [7.866, 5.01, 7.685], [4.957, 4.532, 6.759], [5.914, 10.472, 8.157], [8.416, 10.418, 9.136], [1.022, 4.642, 8.648], [4.654, 8.32, 7.695], [7.79, 1.561, 13.563], [6.562, 9.1, 10.425], [7.579, 8.41, 7.986], [7.849, 2.363, 8.425], [8.332, 2.523, 12.372], [9.134, 9.117, 5.914], [1.491, 0.999, 13.064], [1.551, 3.405, 7.736], [7.149, 4.408, 10.0], [1.189, 8.236, 9.138], [7.366, 1.008, 16.138], [10.341, 5.869, 10.774], [4.282, 7.66, 12.379], [7.139, 3.821, 8.505], [3.826, 5.207, 11.728], [9.204, 5.132, 5.542], [2.352, 4.729, 11.322], [6.347, 9.361, 5.88], [3.873, 10.435, 6.282], [2.283, 4.814, 9.683], [4.138, 7.39, 14.06], [7.524, 7.031, 5.799], [6.357, 6.17, 11.811], [10.449, 1.46, 9.489], [2.306, 0.413, 6.424], [2.536, 1.22, 10.583], [7.704, 5.474, 6.137], [7.001, 9.549, 8.98], [0.225, 5.644, 5.93], [2.143, 3.384, 6.194], [7.676, 8.526, 6.36], [5.615, 3.677, 7.976], [6.231, 4.824, 5.73], [2.024, 1.841, 5.691], [4.831, 6.735, 9.854], [8.193, 1.782, 10.944], [0.423, 7.21, 5.474], [0.58, 5.734, 7.524], [1.295, 9.807, 5.759], [1.266, 4.502, 5.365], [0.193, 8.676, 6.199], [4.819, 6.463, 11.44], [7.463, 5.098, 11.405], [8.775, 1.438, 9.47], [8.863, 5.99, 11.42], [8.173, 1.931, 15.13], [5.157, 3.386, 14.798], [3.929, 2.366, 14.693], [9.197, 6.901, 21.8], [2.525, 3.26, 14.794], [7.447, 9.654, 23.574], [5.7, 8.365, 23.194], [0.485, 5.529, 19.963], [2.202, 4.381, 21.61], [5.675, 7.856, 17.895], [3.951, 1.971, 23.632], [9.193, 8.038, 17.965], [3.946, 2.971, 19.655], [0.275, 4.364, 14.911], [9.203, 3.122, 23.198], [0.449, 0.537, 22.099], [5.705, 4.373, 21.613], [0.453, 1.971, 23.627], [5.607, 0.123, 17.993], [0.49, 0.312, 19.965], [7.559, 2.954, 19.497], [9.198, 8.366, 23.192], [9.19, 9.43, 19.479], [3.944, 9.655, 23.568], [7.448, 7.213, 23.62], [5.646, 2.668, 17.865], [3.884, 0.292, 19.878], [3.968, 5.492, 19.861], [2.278, 7.933, 17.873], [7.449, 5.782, 22.094], [7.262, 1.364, 18.163], [7.369, 0.257, 19.927], [3.978, 5.589, 16.427], [5.654, 9.296, 19.517], [0.459, 2.945, 19.832], [2.233, 9.392, 19.472], [3.946, 7.215, 23.62], [3.949, 4.41, 23.566], [2.207, 4.081, 19.485], [0.464, 1.57, 18.331], [0.445, 9.656, 23.564], [3.947, 5.784, 22.094], [7.473, 6.803, 18.281], [7.444, 5.508, 19.962], [7.453, 1.969, 23.635], [3.95, 0.537, 22.106], [0.451, 4.412, 23.561], [3.956, 6.708, 18.224], [5.703, 9.624, 21.615], [2.2, 6.904, 21.796], [5.703, 3.119, 23.2], [2.202, 1.651, 21.812], [9.205, 0.472, 18.117], [5.699, 6.897, 21.804], [0.479, 8.331, 19.739], [2.196, 9.627, 21.61], [9.201, 4.376, 21.61], [2.202, 3.123, 23.196], [5.702, 1.648, 21.818], [3.889, 1.53, 18.103], [9.863, 2.945, 12.556], [9.2, 1.652, 21.814], [7.451, 0.534, 22.107], [9.227, 5.565, 18.176], [0.356, 6.344, 16.306], [7.429, 8.264, 19.735], [2.198, 8.367, 23.189], [3.936, 8.218, 19.745], [5.742, 4.029, 19.468], [0.448, 5.786, 22.088], [7.454, 4.41, 23.568], [9.193, 9.627, 21.613], [9.256, 4.102, 19.548], [0.467, 6.867, 18.31], [0.45, 7.216, 23.616], [2.059, 5.404, 17.952], [3.909, 1.284, 15.903], [0.594, 2.565, 14.043], [9.299, 4.782, 16.258], [5.143, 9.788, 12.068], [2.157, 2.72, 17.886], [9.634, 3.157, 17.639], [2.55, 9.671, 15.852], [5.392, 6.389, 14.39], [5.895, 5.329, 17.945], [5.741, 9.906, 15.846], [8.548, 8.374, 11.074], [5.856, 5.019, 15.733], [9.802, 1.679, 15.24], [2.042, 5.333, 15.679], [7.668, 6.033, 16.204], [4.227, 8.821, 14.713], [2.081, 0.207, 17.897]]}, "structure_after_r2SCAN": {"cell_angstrom": [10.5, 10.5, 29.0], "elements": "O O Si O Si O O O O O Si Si O O O O O O O Si O O Si O O O O O Si O O O O Si O Si O Si O O Si O O O Si O O O Si O Si Si Si Si Si O O O O O O O O O Si Si Si Si O Si O Si O O O Hf O O O O O O O Hf Hf O O O O O Hf Hf O O O O O O Hf Hf O O Hf O Hf O O Hf Hf O Hf Hf O O Hf O Hf O O Hf O O O O O O Hf O Hf O O Hf O O O Hf O Hf Hf O O Hf Hf O O O Zr Zr Na O O Na O O Na Na Zr O Zr O O O", "tags": "111011001000011111000100110010101011101010011011010000000011000001111111212212121112222111212211112111111221122112221222212122221122111211222112111111111111111111", "positions_angstrom": [[2.073, 3.333, 11.947], [10.264, 4.633, 9.684], [1.41, 0.678, 9.501], [2.556, 7.418, 8.835], [2.592, 1.785, 12.138], [7.906, 3.649, 15.306], [2.048, 0.667, 8.008], [3.734, 3.728, 6.074], [1.298, 9.614, 9.964], [0.396, 8.59, 7.79], [4.088, 7.032, 8.485], [5.14, 9.681, 6.956], [4.251, 5.845, 7.397], [3.975, 1.866, 13.028], [2.631, 6.887, 14.245], [7.475, 3.923, 12.432], [0.15, 7.31, 10.036], [1.036, 5.648, 11.802], [7.866, 5.01, 7.685], [4.957, 4.532, 6.759], [5.914, 10.472, 8.157], [8.41, 10.423, 9.126], [1.022, 4.642, 8.648], [4.654, 8.32, 7.695], [7.825, 1.607, 13.533], [6.558, 9.102, 10.422], [7.579, 8.41, 7.986], [7.849, 2.363, 8.425], [8.352, 2.561, 12.337], [9.134, 9.117, 5.914], [1.539, 1.098, 13.13], [1.551, 3.405, 7.736], [7.122, 4.428, 9.988], [1.189, 8.236, 9.138], [7.341, 1.164, 16.072], [10.321, 5.882, 10.753], [4.228, 7.762, 12.239], [7.139, 3.821, 8.505], [3.799, 5.262, 11.745], [9.204, 5.132, 5.542], [2.335, 4.785, 11.309], [6.347, 9.361, 5.88], [3.873, 10.435, 6.282], [2.282, 4.848, 9.671], [4.064, 7.637, 13.928], [7.524, 7.031, 5.799], [6.334, 6.19, 11.814], [10.45, 1.456, 9.475], [2.306, 0.413, 6.424], [2.513, 1.238, 10.593], [7.704, 5.474, 6.137], [7.001, 9.549, 8.98], [0.225, 5.644, 5.93], [2.143, 3.384, 6.194], [7.676, 8.526, 6.36], [5.615, 3.677, 7.976], [6.231, 4.824, 5.73], [2.024, 1.841, 5.691], [4.856, 6.7, 9.826], [8.2, 1.792, 10.929], [0.423, 7.21, 5.474], [0.58, 5.734, 7.524], [1.295, 9.807, 5.759], [1.266, 4.502, 5.365], [0.193, 8.676, 6.199], [4.804, 6.505, 11.421], [7.439, 5.124, 11.387], [8.778, 1.436, 9.461], [8.839, 6.012, 11.387], [8.2, 2.055, 15.082], [5.161, 3.613, 14.702], [3.932, 2.594, 14.602], [9.124, 7.103, 21.681], [2.532, 3.492, 14.688], [7.375, 9.855, 23.454], [5.627, 8.566, 23.075], [0.414, 5.739, 19.834], [2.129, 4.583, 21.491], [5.592, 8.068, 17.786], [3.878, 2.173, 23.513], [9.116, 8.252, 17.844], [3.877, 3.189, 19.54], [0.246, 4.531, 14.81], [9.131, 3.324, 23.079], [0.376, 0.739, 21.98], [5.632, 4.574, 21.494], [0.38, 2.173, 23.508], [5.528, 0.335, 17.884], [0.435, 0.514, 19.84], [7.503, 3.17, 19.375], [9.125, 8.567, 23.073], [9.119, 9.64, 19.363], [3.872, 9.857, 23.449], [7.376, 7.415, 23.501], [5.581, 2.882, 17.763], [3.804, 0.501, 19.76], [3.896, 5.704, 19.744], [2.201, 8.151, 17.753], [7.376, 5.984, 21.975], [7.182, 1.569, 18.076], [7.289, 0.458, 19.815], [3.906, 5.817, 16.317], [5.575, 9.503, 19.402], [0.393, 3.149, 19.722], [2.151, 9.612, 19.345], [3.874, 7.417, 23.501], [3.876, 4.612, 23.447], [2.134, 4.29, 19.37], [0.402, 1.78, 18.211], [0.372, 9.858, 23.445], [3.875, 5.986, 21.975], [7.401, 7.019, 18.173], [7.368, 5.719, 19.842], [7.38, 2.171, 23.516], [3.877, 0.739, 21.987], [0.378, 4.614, 23.442], [3.872, 6.937, 18.135], [5.63, 9.825, 21.496], [2.127, 7.105, 21.677], [5.631, 3.321, 23.081], [2.129, 1.853, 21.693], [9.136, 0.696, 18.03], [5.626, 7.099, 21.684], [0.402, 8.536, 19.612], [2.124, 9.829, 21.491], [9.129, 4.578, 21.491], [2.129, 3.325, 23.077], [5.63, 1.85, 21.7], [3.823, 1.75, 18.004], [9.878, 3.006, 12.501], [9.127, 1.853, 21.695], [7.378, 0.736, 21.988], [9.144, 5.782, 18.054], [0.286, 6.548, 16.175], [7.356, 8.471, 19.614], [2.125, 8.569, 23.07], [3.853, 8.427, 19.635], [5.68, 4.245, 19.356], [0.376, 5.988, 21.969], [7.381, 4.611, 23.449], [9.12, 9.828, 21.494], [9.197, 4.315, 19.431], [0.389, 7.082, 18.189], [0.377, 7.418, 23.497], [1.988, 5.623, 17.828], [3.885, 1.508, 15.806], [0.608, 2.717, 14.013], [9.246, 4.984, 16.142], [5.15, 9.887, 12.09], [2.093, 2.944, 17.769], [9.605, 3.39, 17.527], [2.446, 9.983, 15.61], [5.32, 6.667, 14.316], [5.828, 5.542, 17.828], [5.604, 10.215, 15.708], [8.515, 8.386, 11.178], [5.774, 5.272, 15.647], [9.835, 1.793, 15.21], [1.986, 5.558, 15.577], [7.6, 6.216, 16.073], [4.173, 9.13, 14.438], [2.01, 0.422, 17.759]]}, "run_times": ["melt and quench of 2 cells with the learned potential PET-MAD, 64 runs (162 atoms): 2,088 to 6,656 s each on 4 vCPUs (AMD EPYC, Intel Xeon).", "r²SCAN relaxation, 127 runs (162 atoms): 109 to 982 s each on 16 vCPUs (AMD EPYC, Intel Xeon).", "HSE06 single point, 4 runs (162 atoms): 477 to 1,001 s each on 16 vCPUs (AMD EPYC, Intel Xeon)."]}